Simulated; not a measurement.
{"material": "amorphous SiO₂/largely crystalline HfO₂ with an oxide layer of Li", "family": "dipole layers between amorphous silica and largely crystalline hafnia", "design": {"dopant": "Li", "codopant": null, "share": 50}, "added_cations_1e14_per_cm2": {"Li": 7.26}, "method": "Learned potentials made this structure. NEP89 quenched the two films, and PET-MAD relaxed them, and then, with every mass set to 25 u, melted the middle of the stack at 5000 K, held it at 3200 K for 4.5 ps, cooled it to 1400 K in 9 ps and then to 100 K, and relaxed it. r²SCAN at 500 eV (PAW, Γ point, dipole correction) then relaxed it for up to 12 steps, towards 0.12 eV/Å. Atoms tagged 0 stayed where the potentials put them, and those tagged 2 moved as one body. The undoped stacks' and crystalline oxides' values were calculated beforehand in the DFT code, with the same PAW files. A threshold shift is the vacuum step of a blank, which is the same stack with a layer of HfO₂, less this stack's.", "check_against_measurements": "This method missed its check: for six elements, differences between mean shifts were 0.32 V off, where 0.25 was allowed and predicting no change gives 0.44. That supports a large change's direction, and not its size. The other quantities are unchecked. No measured shift was compared for Li.", "limits": "There is no silicon channel, gate metal or fixed charge, and the layer was put at the interface by hand. The potentials have no explicit long-range electrostatics. PET-MAD's energies favour large dipoles more than r²SCAN's do, so it probably exaggerates differences between layers. The slab's free faces can set its gap. The melt's height is fixed by an assumed volume for each oxide, which the added thickness mostly repeats.", "note": "This is one small glass. Its step scatters from glass to glass by 0.6 to 1.2 V, depending on the layer, so only the mean of many is a prediction. A state's shares are as the DFT code divides it among the atoms, and another division would give other shares.", "zero_of_the_shifts": "The blank only adds HfO₂ to HfO₂, which should shift nothing, yet its vacuum step lies 0.26 ± 0.05 V from that of the stack with no layer, for an unknown cause. So the zero of these shifts is unsure by about that much, and those from the blank were mostly more negative than the measured ones.", "threshold_shift_of_all_cells_V": {"mean": -0.852, "standard_error": 0.079, "cells": 126, "mean_from_the_stack_with_no_layer": -0.586}, "r2SCAN": {"vacuum_step_hafnia_less_silica_eV": 0.212, "slab_gap_eV": 3.633, "highest_filled_state_shares": {"O": 0.94, "Si": 0.0, "Hf": 0.05, "Li": 0.01}, "lowest_empty_state_shares": {"O": 0.67, "Si": 0.25, "Hf": 0.03, "Li": 0.05}, "threshold_shift_V": -1.887, "largest_force_left_eV_per_angstrom": 0.114, "dopants": {"Li": {"effective_coordination_number": 2.87, "oxygen_bond_angstrom": 1.899, "share_of_its_oxygens_on_Si": 0.35, "share_of_its_oxygens_on_Hf": 0.75}}, "Si_O_Si_bridges": 44, "oxygens_on_one_Si": 8, "O_O_bonds": 0}, "structure_from_the_learned_potentials": {"cell_angstrom": [10.5, 10.5, 28.0], "elements": "O O O Si O O O Si Si Si O O O O Si O O O O O O O O O O Si Si O O O Si Si O Si O O Si O O O Si Si Si O Si O O Si O O O O O O O O Si O Si O O Si Si O Si O Si Si O Si O O O Hf O O Hf O O Hf O O O Hf O O Hf Hf Hf O O Hf Hf O O O Hf Hf O O O O O O O Hf O Hf Hf Hf O O O O O O O Hf O O Hf O O Hf O Hf O O O Hf Hf O Hf O O O O O O O O Hf Hf O Li Li O Li O Li O Li Li Li Li O", "tags": "100111011010110110000010100110101110001000001010011100100010110000110111221221111112122221112211212222122111121212221111221121111111212112222121111111111111", "positions_angstrom": [[7.72, 10.064, 12.118], [8.244, 7.063, 5.409], [1.873, 1.411, 7.228], [5.086, 3.91, 11.699], [0.537, 7.869, 11.87], [2.301, 6.4, 10.461], [1.326, 9.439, 7.497], [6.926, 6.378, 11.113], [9.85, 2.579, 9.895], [7.905, 9.722, 8.704], [8.203, 1.622, 13.465], [9.821, 8.393, 6.687], [7.444, 5.954, 9.616], [1.589, 2.73, 13.206], [4.308, 3.884, 6.617], [2.473, 0.56, 12.03], [5.816, 3.147, 10.392], [9.495, 9.501, 9.034], [7.973, 9.884, 5.494], [5.726, 4.216, 5.894], [7.394, 2.097, 5.761], [3.8, 10.243, 7.722], [10.38, 0.612, 12.498], [7.485, 3.846, 7.81], [6.335, 7.877, 11.253], [7.238, 3.66, 6.198], [0.405, 1.994, 6.977], [0.737, 2.39, 10.743], [8.212, 4.122, 13.123], [1.698, 5.361, 7.964], [8.407, 5.696, 13.508], [2.68, 9.256, 8.345], [3.656, 3.99, 10.83], [3.302, 9.791, 11.429], [8.764, 1.663, 10.73], [7.784, 0.582, 7.824], [1.443, 4.853, 6.434], [3.001, 4.612, 5.923], [4.96, 3.4, 13.175], [8.394, 4.509, 5.419], [8.338, 4.94, 8.668], [3.43, 1.327, 7.618], [1.965, 6.646, 8.903], [0.536, 7.417, 8.96], [6.414, 9.49, 11.284], [4.382, 4.26, 8.221], [9.31, 4.125, 9.727], [0.031, 8.687, 8.09], [7.431, 8.528, 7.666], [4.913, 10.07, 11.557], [2.617, 7.626, 16.523], [5.804, 5.412, 11.755], [0.649, 3.451, 6.341], [0.347, 5.81, 5.63], [6.793, 9.924, 9.795], [4.195, 2.248, 6.53], [9.213, 5.822, 5.945], [9.158, 5.789, 7.572], [8.509, 3.002, 14.267], [9.852, 1.128, 6.097], [7.876, 5.65, 17.208], [1.214, 1.616, 12.11], [8.248, 0.815, 6.27], [3.086, 7.684, 8.284], [8.273, 8.459, 6.25], [10.147, 2.132, 8.373], [1.927, 7.119, 11.896], [4.403, 3.315, 9.542], [3.798, 1.894, 9.09], [8.744, 0.867, 12.165], [2.649, 9.594, 9.946], [2.124, 6.055, 13.109], [9.194, 1.054, 20.315], [5.271, 9.891, 21.016], [4.601, 6.507, 14.95], [3.997, 2.748, 22.214], [5.47, 6.211, 20.703], [4.628, 9.366, 14.833], [9.592, 7.878, 19.892], [4.042, 4.355, 18.132], [8.294, 9.563, 18.601], [5.358, 4.319, 16.599], [3.078, 8.35, 12.253], [2.89, 7.774, 21.96], [7.057, 0.521, 16.671], [1.102, 4.424, 20.52], [5.364, 2.678, 20.673], [7.824, 1.011, 21.852], [0.433, 6.42, 20.503], [2.667, 9.863, 17.804], [7.577, 2.522, 18.219], [8.878, 0.801, 17.7], [2.65, 4.427, 21.823], [3.451, 9.729, 22.408], [9.033, 3.907, 20.095], [7.257, 6.928, 19.65], [0.032, 2.622, 20.78], [3.225, 1.306, 17.547], [6.07, 8.16, 21.505], [6.919, 5.999, 22.201], [3.856, 4.331, 20.178], [6.385, 4.397, 20.296], [10.06, 3.161, 14.712], [8.784, 9.532, 21.814], [1.196, 8.369, 21.05], [1.039, 6.454, 17.186], [9.775, 0.27, 15.986], [3.351, 8.066, 14.607], [8.811, 4.08, 18.134], [8.045, 7.633, 21.375], [7.595, 3.154, 15.549], [9.193, 2.681, 22.333], [1.739, 1.207, 16.22], [1.519, 2.757, 22.386], [1.621, 6.183, 22.264], [1.174, 0.765, 20.845], [0.19, 10.364, 18.396], [8.47, 7.562, 18.06], [1.428, 4.91, 15.913], [9.936, 5.863, 13.981], [10.282, 9.861, 20.252], [3.924, 7.801, 20.302], [10.11, 5.764, 18.499], [6.202, 2.332, 16.743], [6.208, 0.068, 22.591], [6.13, 6.262, 16.252], [6.853, 8.044, 16.844], [2.497, 3.211, 17.84], [4.937, 2.557, 18.49], [3.687, 8.158, 18.323], [0.964, 4.588, 14.064], [5.094, 9.426, 18.887], [7.956, 4.325, 21.699], [4.794, 6.356, 18.153], [6.487, 0.95, 20.287], [2.008, 6.745, 18.898], [1.546, 9.155, 14.656], [6.718, 2.764, 22.182], [9.349, 6.057, 21.711], [3.874, 0.952, 20.338], [4.075, 6.039, 22.222], [0.964, 9.779, 16.492], [2.75, 1.148, 21.984], [4.456, 1.573, 16.051], [0.346, 1.449, 14.909], [4.104, 2.025, 14.2], [7.203, 6.117, 14.464], [5.381, 5.212, 13.83], [10.261, 7.95, 16.911], [6.57, 9.686, 17.949], [8.293, 6.428, 12.011], [0.412, 9.171, 13.211], [6.297, 9.631, 15.584], [1.023, 2.974, 16.776], [9.752, 7.156, 10.912], [10.116, 2.634, 17.897]]}, "structure_after_r2SCAN": {"cell_angstrom": [10.5, 10.5, 28.0], "elements": "O O O Si O O O Si Si Si O O O O Si O O O O O O O O O O Si Si O O O Si Si O Si O O Si O O O Si Si Si O Si O O Si O O O O O O O O Si O Si O O Si Si O Si O Si Si O Si O O O Hf O O Hf O O Hf O O O Hf O O Hf Hf Hf O O Hf Hf O O O Hf Hf O O O O O O O Hf O Hf Hf Hf O O O O O O O Hf O O Hf O O Hf O Hf O O O Hf Hf O Hf O O O O O O O O Hf Hf O Li Li O Li O Li O Li Li Li Li O", "tags": "100111011010110110000010100110101110001000001010011100100010110000110111221221111112122221112211212222122111121212221111221121111111212112222121111111111111", "positions_angstrom": [[7.743, 10.031, 12.067], [8.244, 7.063, 5.409], [1.873, 1.411, 7.228], [5.091, 3.94, 11.691], [0.623, 7.964, 11.857], [2.311, 6.408, 10.452], [1.326, 9.439, 7.497], [6.892, 6.416, 11.047], [9.85, 2.587, 9.889], [7.905, 9.722, 8.704], [8.15, 1.692, 13.298], [9.821, 8.393, 6.687], [7.399, 5.953, 9.555], [1.61, 2.729, 13.21], [4.308, 3.884, 6.617], [2.464, 0.581, 11.995], [5.813, 3.154, 10.386], [9.495, 9.501, 9.034], [7.973, 9.884, 5.494], [5.726, 4.216, 5.894], [7.394, 2.097, 5.761], [3.8, 10.243, 7.722], [10.372, 0.623, 12.455], [7.485, 3.846, 7.81], [6.257, 7.899, 11.166], [7.238, 3.66, 6.198], [0.405, 1.994, 6.977], [0.726, 2.426, 10.751], [8.218, 4.221, 12.887], [1.698, 5.361, 7.964], [8.46, 5.772, 13.351], [2.68, 9.256, 8.345], [3.656, 4.004, 10.821], [3.308, 9.823, 11.41], [8.769, 1.615, 10.644], [7.784, 0.582, 7.824], [1.443, 4.853, 6.434], [3.001, 4.612, 5.923], [4.97, 3.416, 13.159], [8.394, 4.509, 5.419], [8.338, 4.94, 8.668], [3.43, 1.327, 7.618], [1.965, 6.646, 8.903], [0.536, 7.417, 8.96], [6.396, 9.505, 11.26], [4.382, 4.26, 8.221], [9.306, 4.13, 9.718], [0.031, 8.687, 8.09], [7.431, 8.528, 7.666], [4.914, 10.131, 11.518], [2.831, 7.686, 16.465], [5.805, 5.439, 11.719], [0.649, 3.451, 6.341], [0.347, 5.81, 5.63], [6.785, 9.941, 9.773], [4.195, 2.248, 6.53], [9.213, 5.822, 5.945], [9.158, 5.789, 7.572], [8.46, 3.097, 14.049], [9.852, 1.128, 6.097], [8.068, 5.808, 17.087], [1.206, 1.631, 12.112], [8.248, 0.815, 6.27], [3.086, 7.684, 8.284], [8.273, 8.459, 6.25], [10.147, 2.132, 8.373], [1.98, 7.156, 11.892], [4.403, 3.315, 9.548], [3.798, 1.894, 9.09], [8.749, 0.85, 12.095], [2.648, 9.611, 9.933], [2.187, 6.079, 13.077], [9.375, 1.249, 20.25], [5.451, 10.086, 20.95], [4.766, 6.619, 14.864], [4.177, 2.943, 22.148], [5.65, 6.407, 20.638], [4.778, 9.485, 14.715], [9.769, 8.082, 19.821], [4.219, 4.539, 18.084], [8.45, 9.734, 18.512], [5.489, 4.485, 16.525], [3.152, 8.37, 12.21], [3.07, 7.969, 21.894], [7.217, 0.689, 16.585], [1.283, 4.619, 20.455], [5.544, 2.873, 20.608], [8.004, 1.207, 21.786], [0.613, 6.616, 20.438], [2.813, 10.0, 17.716], [7.75, 2.738, 18.059], [9.014, 0.983, 17.632], [2.83, 4.622, 21.757], [3.631, 9.924, 22.343], [9.207, 4.08, 20.028], [7.447, 7.103, 19.576], [0.212, 2.818, 20.715], [3.375, 1.461, 17.54], [6.25, 8.355, 21.439], [7.099, 6.194, 22.135], [4.037, 4.526, 20.112], [6.565, 4.592, 20.231], [9.997, 3.267, 14.52], [8.964, 9.728, 21.748], [1.376, 8.564, 20.985], [1.21, 6.616, 17.128], [9.912, 0.438, 15.912], [3.511, 8.164, 14.555], [9.003, 4.277, 18.081], [8.226, 7.828, 21.309], [7.471, 3.297, 15.252], [9.373, 2.876, 22.267], [1.881, 1.402, 16.191], [1.7, 2.952, 22.32], [1.801, 6.378, 22.199], [1.354, 0.96, 20.779], [0.344, 10.558, 18.326], [8.643, 7.74, 17.997], [1.383, 5.014, 15.846], [10.004, 5.931, 13.756], [10.462, 10.057, 20.186], [4.104, 7.996, 20.236], [10.263, 5.97, 18.449], [6.321, 2.48, 16.656], [6.388, 0.264, 22.525], [6.3, 6.411, 16.192], [7.019, 8.204, 16.757], [2.678, 3.404, 17.793], [5.099, 2.733, 18.431], [3.872, 8.316, 18.259], [0.984, 4.641, 14.0], [5.25, 9.619, 18.795], [8.137, 4.52, 21.633], [5.0, 6.533, 18.097], [6.668, 1.145, 20.221], [2.182, 6.898, 18.839], [1.691, 9.241, 14.627], [6.898, 2.959, 22.116], [9.529, 6.252, 21.645], [4.054, 1.147, 20.272], [4.256, 6.235, 22.157], [1.104, 9.967, 16.437], [2.93, 1.343, 21.918], [4.582, 1.666, 16.034], [0.422, 1.681, 14.949], [4.106, 2.047, 14.219], [7.325, 6.203, 14.369], [5.478, 5.147, 13.919], [10.453, 8.12, 16.855], [6.731, 9.829, 17.844], [8.288, 6.56, 11.888], [0.469, 9.202, 13.269], [6.448, 9.767, 15.505], [1.233, 3.171, 16.775], [9.772, 7.346, 10.933], [10.279, 2.827, 17.794]]}, "run_times": ["melt and quench of 2 cells with the learned potential PET-MAD, 64 runs (156 atoms): 1,979 to 5,468 s each on 4 vCPUs (AMD EPYC, Intel Xeon).", "r²SCAN relaxation, 126 runs (156 atoms): 79 to 797 s each on 16 vCPUs (AMD EPYC, Intel Xeon).", "HSE06 single point, 4 runs (156 atoms): 360 to 636 s each on 16 vCPUs (AMD EPYC, Intel Xeon)."]}